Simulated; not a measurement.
{"formula": "BaCa2RhO5", "space_group": "Immm", "property": "phonon spectrum", "method": {"name": "harmonic phonons by finite displacements in r²SCAN", "program": "The DFT code for the forces and phonopy 4.13 for the interpolation, with our own scripts for the force constants and sums", "known_error": "In our tests of r²SCAN on magnetic insulators, mostly with a U, the highest optical frequency at Γ, without any longitudinal shift, was typically 1% from the measured one and at worst 35% (17 crystals), and the entropy, which lacks the spins' part, up to 22% too low (4)."}, "notes": ["The force constants are from frozen waves at 6 distinct wavevectors, on a superlattice that is at least 11 Å across.", "In its magnetic state the force constants repeat in a cell 2 times the primitive one, in which modes are counted.", "The modes are counted in a larger cell than the crystal's primitive one, and each wave holds several of the crystal's own. So Γ, the zone's boundary and a wave that doubles the cell are here the larger cell's, and no frequency counts as the crystal's value at one of those.", "The sums over the modes are given whether or not the crystal survives to each temperature, and leave out anharmonicity, thermal expansion and the spins' part.", "An instability between the calculated wavevectors could be missed, as could a weak one to a uniform strain.", "The Debye temperature is that of a Debye spectrum with the same mean frequency, and can lie far from the usual one, which rests on the sound waves.", "Wavevectors q are in the reciprocal axes of the conventional cell.", "The remaining notes are on the crystal's structure and ground state.", "r²SCAN can choose the wrong magnetic order, or give one to a crystal that really has none."], "caution": "Some of these results are doubtful; see the notes after them.", "structure": {"cell": {"a": 3.774, "b": 5.823, "c": 11.277}, "sites": [["Ba", "2a", 0, 0, 0], ["Ca", "4j", 0.5, 0, 0.2862], ["Rh", "2c", 0.5, 0.5, 0], ["O", "2d", 0.5, 0, 0.5], ["O", "8l", 0, 0.2344, 0.3648]], "relaxed_in": "r²SCAN", "starting_structure": "a calculated one, made by putting other elements into a structure from the Materials Project or the Crystallography Open Database and relaxing it with the learned potential PET-OMat"}, "values": {"has_imaginary_modes": false, "highest_frequency_cm-1": 841, "dispersion_in_the_larger_cell_cm-1": {"(ζ, 0, 0)": {"ζ = 0": [0, 0, 0, 62, 75, 83, 109, 111, 118, 135, 144, 161, 168, 173, 181, 184, 185, 188, 214, 216, 223, 226, 236, 257, 260, 262, 273, 274, 280, 284, 294, 296, 307, 311, 320, 332, 334, 338, 347, 382, 384, 393, 410, 428, 466, 472, 483, 518, 544, 547, 551, 594, 699, 785], "ζ = 1/2*": [47, 48, 69, 82, 83, 84, 111, 118, 129, 132, 148, 154, 155, 164, 168, 185, 191, 194, 211, 212, 224, 232, 236, 238, 251, 257, 274, 277, 282, 288, 293, 299, 305, 310, 313, 334, 339, 341, 350, 381, 385, 406, 413, 430, 467, 482, 487, 539, 539, 543, 554, 602, 700, 786], "ζ = 1": [57, 62, 71, 83, 96, 109, 117, 118, 124, 138, 142, 144, 161, 168, 173, 181, 191, 195, 214, 215, 223, 229, 235, 248, 251, 256, 260, 262, 272, 276, 293, 295, 307, 317, 320, 332, 339, 342, 352, 383, 401, 407, 416, 429, 467, 483, 514, 522, 547, 551, 568, 604, 700, 786]}, "(0, ζ, 0)": {"ζ = 0": [0, 0, 0, 62, 75, 83, 109, 111, 118, 135, 144, 161, 168, 173, 181, 184, 185, 188, 214, 216, 223, 226, 236, 257, 260, 262, 273, 274, 280, 284, 294, 296, 307, 311, 320, 332, 334, 338, 347, 382, 384, 393, 410, 428, 466, 472, 483, 518, 544, 547, 551, 594, 699, 785], "ζ = 1/2*": [59, 83, 86, 92, 99, 112, 114, 115, 120, 161, 165, 173, 174, 180, 186, 187, 198, 206, 207, 208, 241, 245, 250, 253, 254, 256, 257, 261, 262, 283, 290, 293, 301, 317, 337, 341, 342, 344, 358, 373, 386, 396, 404, 410, 482, 483, 504, 516, 540, 545, 579, 583, 698, 787], "ζ = 1": [57, 62, 71, 83, 96, 109, 117, 118, 124, 138, 142, 144, 161, 168, 173, 181, 191, 195, 214, 215, 223, 229, 235, 248, 251, 256, 260, 262, 272, 276, 293, 295, 307, 317, 320, 332, 339, 342, 352, 383, 401, 407, 416, 429, 467, 483, 514, 522, 547, 551, 568, 604, 700, 786]}, "(0, 0, ζ)": {"ζ = 0": [0, 0, 0, 62, 75, 83, 109, 111, 118, 135, 144, 161, 168, 173, 181, 184, 185, 188, 214, 216, 223, 226, 236, 257, 260, 262, 273, 274, 280, 284, 294, 296, 307, 311, 320, 332, 334, 338, 347, 382, 384, 393, 410, 428, 466, 472, 483, 518, 544, 547, 551, 594, 699, 785], "ζ = 1/2*": [47, 48, 69, 82, 83, 84, 111, 118, 129, 132, 148, 154, 155, 164, 168, 185, 191, 194, 211, 212, 224, 232, 236, 238, 251, 257, 274, 277, 282, 288, 293, 299, 305, 310, 313, 334, 339, 341, 350, 381, 385, 406, 413, 430, 467, 482, 487, 539, 539, 543, 554, 602, 700, 786], "ζ = 1": [57, 62, 71, 83, 96, 109, 117, 118, 124, 138, 142, 144, 161, 168, 173, 181, 191, 195, 214, 215, 223, 229, 235, 248, 251, 256, 260, 262, 272, 276, 293, 295, 307, 317, 320, 332, 339, 342, 352, 383, 401, 407, 416, 429, 467, 483, 514, 522, 547, 551, 568, 604, 700, 786]}}, "density_of_states": {"bin_width_cm-1": 50, "percent_of_modes": [0, 9, 10, 13, 12, 15, 9, 9, 4, 4, 6, 5, 0, 0, 1, 1, 2]}, "mean_frequency_cm-1": 298, "mean_frequency_by_element_cm-1": {"Ba": 97, "Ca": 226, "Rh": 264, "O": 374}, "debye_temperature_of_the_mean_frequency_K": 572, "widest_gap_cm-1": 93, "branch_groups": [{"branches": 44, "range_cm-1": [0, 430], "kinetic_energy_percent": {"O": 47, "Ca": 27, "Ba": 14, "Rh": 12}}, {"branches": 8, "range_cm-1": [466, 605], "kinetic_energy_percent": {"O": 92}}, {"branches": 2, "range_cm-1": [698, 841], "kinetic_energy_percent": {"O": 93}}], "zero_point_energy_meV_per_atom": 55.5, "vibrational_free_energy_meV_per_atom": {"50 K": 55, "100 K": 54, "200 K": 43, "298 K": 24, "600 K": -73, "1000 K": -259}, "vibrational_entropy_J_per_K_mol_atoms": {"50 K": 1.4, "100 K": 5.6, "200 K": 14.9, "298 K": 22.5, "600 K": 38.1, "1000 K": 50.4}, "isochoric_heat_capacity_J_per_K_mol_atoms": {"50 K": 3.3, "100 K": 9.4, "200 K": 17.2, "298 K": 20.6, "600 K": 23.6, "1000 K": 24.5}, "isochoric_specific_heat_at_298_K_J_per_g_K": 0.462, "mean_on_site_force_constant_N_per_m": {"Ba": 87, "Ca": 131, "Rh": 559, "O": 159}, "rms_displacement_along_one_axis_at_298_K_Å": {"Ba": 0.084, "Ca": 0.074, "Rh": 0.053, "O": 0.09}, "rms_displacement_along_one_axis_at_0_K_Å": {"Ba": 0.037, "Ca": 0.045, "Rh": 0.029, "O": 0.06}, "rms_displacement_by_axis_at_298_K_Å": {"Ba": {"a": 0.088, "b": 0.078, "c": 0.087}, "Ca": {"a": 0.079, "b": 0.074, "c": 0.067}, "Rh": {"a": 0.048, "b": 0.057, "c": 0.054}, "O": {"a": 0.09, "b": 0.097, "c": 0.083}}}, "ground_state": {"method": "r²SCAN", "program": "dft", "energy_above_hull_meV_per_atom": 17, "magnetic_order": "antiferromagnetic"}, "notes_on_the_results": {"notes": ["With so small a gap the electrons are smeared by 0.15 eV, as a metal's are, which can put some of them across it.", "The band gap in r²SCAN is too small for Born charges, so the LO–TO splitting is left out near Γ, and the top of each band of modes may be too low. So may the highest frequency, and any gap between the bands may be too wide or not be real.", "At Γ the optical modes are at 62, 75, 83, 109, 111, 118, 135, 144, 161, 168, 173, 181, 184, 185, 188, 214, 216, 223, 226, 236, 257, 260, 262, 273, 274, 280, 284, 294, 296, 307, 311, 320, 332, 334, 338, 347, 382, 384, 393, 410, 428, 466, 472, 483, 518, 544, 547, 551, 594, 699 and 785 cm⁻¹.", "On the zone's boundary, where a wave doubles the cell, the lowest mode at each point is 57 cm⁻¹ at q = (0, 0, 1), 57 cm⁻¹ at q = (1/4, 0, 1/4), 60 cm⁻¹ at q = (0, 1/2, 1/2), 74 cm⁻¹ at q = (1/4, 0, 3/4) and 85 cm⁻¹ at q = (1/4, 1/2, 1/4). The softest has 97% of its kinetic energy on Ba, and moves the atoms mostly along a. Ba moves furthest.", "The forces are those of its calculated antiferromagnetic order at 0 K.", "The dispersion's lines are in the reciprocal axes of the conventional cell, and run from Γ up to the wave that doubles the cell in which modes are counted, so each point also has the modes that are folded onto it. A point with * is interpolated, which is least sure for the lowest branches, and can make a real mode imaginary. The moments make some equivalent directions unlike. Each line is only one of those, and its indices don't say which. Without the LO–TO splitting, its longitudinal modes may be too low at ζ = 0, and any interpolated point is less sure.", "The remaining notes are on the crystal's structure and ground state.", "In its magnetic order, a distortion shifts atoms by up to 0.02 Å, which is averaged out in the structure that is given.", "Without a U, the gap in r²SCAN of a compound with moments on an open d shell can be several times too narrow.", "The ground state leaves out spin–orbit coupling, which is strong on Rh, and can change or remove the moments, and with them the order and any gap."]}, "run_times": {"this_property": ["r²SCAN single point, 150 runs (spin-polarised): from 61 s (36 atoms, 96 k-points) to 4.6 min (72 atoms, 48 k-points) on 16 vCPUs, summing to 5.9 h.", "phonopy, phonon spectrum and thermal properties from given force constants (18 atoms): 3 s on 4 vCPUs (AMD EPYC).", "phonopy, phonon density of states from given force constants (18 atoms): 2 s on 4 vCPUs (AMD EPYC).", "phonopy, phonon dispersion from given force constants (18 atoms): 2 s on 4 vCPUs (AMD EPYC).", "Together these used 95 vCPU-hours."]}}